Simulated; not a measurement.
{"formula": "Zr3FeZn2", "space_group": "Cmmm", "property": "magnetocrystalline anisotropy and orbital moments", "method": {"name": "r²SCAN with spin–orbit coupling, in the projected form, by second variation, summed by tetrahedra", "program": "dft", "known_error": "On 20 ferromagnetic metals in our tests, given their measured structures and orders, it had the measured easy direction for 16 and the anisotropy constant within a factor of two for 10, but another order can reverse its sign. r²SCAN has no unique form for spins that can tilt. On 60 random magnets with small cells, in the DFT code but with smearing, older PAW data and coarser k-meshes, the spin–orbit part in its multicollinear form, which we trust less, differed from the projected form's by a median of 21%, and had the other sign for 6. In the projected form, second variation came within 10% of self-consistent runs for 56 of the 58 of those that had both."}, "notes": ["The anisotropy is for 0 K, and includes the dipolar energy. We haven't tested the orbital moments against measurements.", "An element's sites are numbered as they come in the structure.", "The remaining notes are on the crystal's structure and ground state.", "r²SCAN puts the magnetic metals Cr, Fe and Co too low in energy beside many of their compounds, so one that has been made can seem unstable, most of all where that element is among its competing phases.", "r²SCAN can give a metal moments that are too large, or that the real one lacks, and can choose the wrong order."], "caution": "Some of these results are doubtful; see the notes after them.", "structure": {"cell": {"a": 4.664, "b": 13.963, "c": 6.589}, "sites": [["Zr", "4k", 0, 0, 0.244], ["Zr", "8n", 0, 0.3293, 0.2395], ["Fe", "4i", 0, 0.1618, 0], ["Zn", "2b", 0.5, 0, 0], ["Zn", "2c", 0.5, 0, 0.5], ["Zn", "4j", 0, 0.1639, 0.5]], "relaxed_in": "r²SCAN", "starting_structure": "a calculated one from the Alexandria database"}, "values": {"anisotropy_constant_MJ_per_m3": 0.0097, "anisotropy_energy_meV_per_magnetic_atom": 0.0065, "easy_axis": "b", "hard_axis": "a", "direction_is_clear_of_the_k_point_error": false, "orbital_moments_μB": {"spins along b": {"Zr1": -0.01, "Zr2": -0.017, "Fe": 0.036}, "spins along c": {"Zr1": -0.011, "Zr2": -0.014, "Fe": 0.036}}}, "ground_state": {"method": "r²SCAN", "program": "dft", "energy_above_hull_meV_per_atom": 46, "magnetic_order": "ferrimagnetic"}, "notes_on_the_results": {"notes": ["Spin–orbit coupling is added to the collinear state by second variation. In r²SCAN the spin moments within atomic spheres are Zr1 −0.24, Zr2 −0.33, Fe 1.90 μB. The magnetic atoms are taken to be those of Fe.", "The easiest direction comes out as b. Spins along c cost 0.0065 meV per magnetic atom more, and along a, the hardest, 0.0161. The barrier between the first two is K = 0.0097 MJ/m³, to within about 0.0118 from the k-points and how they are summed. K is too near its error, so which direction is easier isn't settled.", "In meV per magnetic atom, the energy along c less that along b is made of +0.0059 from spin–orbit coupling in second variation with smearing, −0.0044 from removing the smearing and +0.0050 from the dipolar fields between the atoms (without a sample's shape). Half the change in each element's spin–orbit energy is Zr −0.0263, Fe +0.0212, Zn +0.0118. That splits what two elements cause together equally between them, and would add up to the first part if second order were exact. The shares leave out what removing the smearing adds, so they are at best a rough guide to which element causes the anisotropy.", "Orbital moments are means over a site's atoms, projected on orthogonalised (Löwdin) atomic orbitals, in second variation, and positive where parallel to the atom's spin.", "The elements' parts nearly cancel, so second variation may be far off a self-consistent result.", "The dipolar part is summed over the spin density of the run without spin–orbit coupling. It leaves out each atom's field on itself, taking an atom to be all the points that lie nearest to it. With touching spheres as the atoms, it would be +0.0040 meV per magnetic atom, in place of +0.0050.", "In its projected form, r²SCAN sees the spin density only along the direction that is being tested, so a tilt of the spins away from that direction has no exchange field.", "The finest k-mesh has 2,400 points. The directions' energies are summed on it by tetrahedra, which have no smearing but converge more slowly with the k-mesh. The density, the spin and orbital moments and the elements' shares have a Gaussian smearing of 0.1 eV. The PAW data and the cutoff, of 561 eV, are the defaults of the DFT code.", "The remaining notes are on the crystal's structure and ground state.", "Another structure of this formula, one from Alexandria in space group P4/mmm, lies 14 meV per atom below the crystal."]}, "run_times": {"this_property": ["r²SCAN single point (12 atoms, 300 k-points, spin-polarised): 36 s on 8 vCPUs (Intel Xeon).", "NumPy and SciPy, dipolar sum over the spin density: 6 s on 8 vCPUs (Intel Xeon).", "r²SCAN single point with force-theorem magnetic anisotropy, continued from the converged state (12 atoms, 300 k-points, 2,400-point k-mesh for the non-self-consistent bands, spin-polarised): 5.1 min on 8 vCPUs (Intel Xeon).", "Together these used 46 vCPU-minutes."]}}